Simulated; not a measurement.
{"series": "The Σ15 (5-12)[11-2] symmetric tilt boundary in rock salt crystals", "what_changes": "the crystal", "about": "These values are gathered from the members' own records, and the series may have further members that aren't given here. A pair of members is compared in the methods that have both. The methods disagree on it if two put it in opposite orders, each by more than any stated margin, and it's otherwise too close to tell if one is within that margin. Signs are counted likewise. A percentage is null where the mean size is within the margin. Agreement between methods doesn't show that they're right.", "quantities": [{"quantity": "the boundary's energy, in J/m²", "methods_and_checks": [{"for": ["MgO"], "about": "DFT at 0 K in the DFT code, on the lowest form that a search with potentials found, but for any that was set aside. r²SCAN relaxed it, and HSE06 and PBEsol are single points, scaled to their own bulk volumes. The boundary has the crystal's own composition. The parted faces keep the boundary's repeat, with no larger reconstruction, and may keep part of the boundary. A larger repeat or a further search may find a weaker cut. Too few measurements could be compared to pass or fail our energies of oxides' boundaries. The mean error of r²SCAN was 0.83 J/m² for 2 loosely measured polycrystals, MgO and Al₂O₃ (45% of their size). Two or three ordered boundaries stood for each."}, {"for": ["TiN"], "about": "DFT at 0 K in the DFT code, on the lowest form that a search with potentials found, but for any that was set aside. r²SCAN relaxed it, and PBEsol and RPBE are single points, scaled to their own bulk volumes. The boundary has the crystal's own composition. The parted faces keep the boundary's repeat, with no larger reconstruction, and may keep part of the boundary. A larger repeat or a further search may find a weaker cut. Our energies of conducting compounds' boundaries have no lab check, as we found no usable measurement."}], "members": [{"member": "MgO", "r²SCAN": 2.342, "HSE06": 2.219, "PBEsol": 2.219}, {"member": "TiN", "r²SCAN": 2.602, "PBEsol": 2.783, "RPBE": 2.055}], "agreement": {"margin": 0.02, "all methods": {"on_each_member's_sign": {"agree": 2, "disagree": 0}, "on_each_pair's_order": {"agree": 1, "disagree": 0}}, "PBEsol against r²SCAN": {"on_each_member's_sign": {"agree": 2, "disagree": 0}, "on_each_pair's_order": {"agree": 1, "disagree": 0}, "mean_difference": 0.029, "mean_absolute_difference_as_percent_of_the_mean_size": 6.1, "mean_absolute_difference_in_changes_between_members_as_percent_of_their_mean_size": 116.9}}}, {"quantity": "the work of separation, in J/m²", "methods_and_checks": [{"for": ["MgO"], "about": "DFT at 0 K in the DFT code, on the lowest form that a search with potentials found, but for any that was set aside. r²SCAN relaxed it, and HSE06 and PBEsol are single points, scaled to their own bulk volumes. The boundary has the crystal's own composition. The parted faces keep the boundary's repeat, with no larger reconstruction, and may keep part of the boundary. A larger repeat or a further search may find a weaker cut. Too few measurements could be compared to pass or fail our energies of oxides' boundaries. The mean error of r²SCAN was 0.83 J/m² for 2 loosely measured polycrystals, MgO and Al₂O₃ (45% of their size). Two or three ordered boundaries stood for each."}, {"for": ["TiN"], "about": "DFT at 0 K in the DFT code, on the lowest form that a search with potentials found, but for any that was set aside. r²SCAN relaxed it, and PBEsol and RPBE are single points, scaled to their own bulk volumes. The boundary has the crystal's own composition. The parted faces keep the boundary's repeat, with no larger reconstruction, and may keep part of the boundary. A larger repeat or a further search may find a weaker cut. Our energies of conducting compounds' boundaries have no lab check, as we found no usable measurement."}], "members": [{"member": "MgO", "r²SCAN": 1.76, "HSE06": 1.62, "PBEsol": 1.63}, {"member": "TiN", "r²SCAN": 2.16, "PBEsol": 2.15, "RPBE": 1.57}], "agreement": {"margin": 0.04, "all methods": {"on_each_member's_sign": {"agree": 2, "disagree": 0}, "on_each_pair's_order": {"agree": 1, "disagree": 0}}, "PBEsol against r²SCAN": {"on_each_member's_sign": {"agree": 2, "disagree": 0}, "on_each_pair's_order": {"agree": 1, "disagree": 0}, "mean_difference": -0.07, "mean_absolute_difference_as_percent_of_the_mean_size": 3.6, "mean_absolute_difference_in_changes_between_members_as_percent_of_their_mean_size": 30.0}}}, {"quantity": "the excess volume, in Å³/Å²", "methods_and_checks": [{"for": ["MgO"], "about": "DFT at 0 K in the DFT code, on the lowest form that a search with potentials found, but for any that was set aside. r²SCAN relaxed it, and HSE06 and PBEsol are single points, scaled to their own bulk volumes. The boundary has the crystal's own composition. The parted faces keep the boundary's repeat, with no larger reconstruction, and may keep part of the boundary. A larger repeat or a further search may find a weaker cut. Too few measurements could be compared to pass or fail our energies of oxides' boundaries. The mean error of r²SCAN was 0.83 J/m² for 2 loosely measured polycrystals, MgO and Al₂O₃ (45% of their size). Two or three ordered boundaries stood for each."}, {"for": ["TiN"], "about": "DFT at 0 K in the DFT code, on the lowest form that a search with potentials found, but for any that was set aside. r²SCAN relaxed it, and PBEsol and RPBE are single points, scaled to their own bulk volumes. The boundary has the crystal's own composition. The parted faces keep the boundary's repeat, with no larger reconstruction, and may keep part of the boundary. A larger repeat or a further search may find a weaker cut. Our energies of conducting compounds' boundaries have no lab check, as we found no usable measurement."}], "members": [{"member": "MgO", "r²SCAN": 1.2}, {"member": "TiN", "r²SCAN": 1.11}]}]}